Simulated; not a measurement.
{"formula": "IrPTe", "space_group": "Pbca", "property": "band gap", "method": {"name": "HSE06, without phonons or spin–orbit coupling, but for the values that name the coupling", "program": "dft", "known_error": "In our tests on nine compounds of Pd, Pt or Ir without moments, none an oxide, fluoride or chloride, HSE06 missed the measured gap by 0.3 eV on average, either way."}, "notes": ["In our tests on eight semiconductors of Ru or Ir, HSE06's gaps were 0.3 eV wider than measured on average, and r²SCAN's were the nearer in six.", "HSE06's band edges were sought on its k-mesh, at points where the ground state's bands lie at or near their edges, and where its own levels pointed to a narrower gap. So a place that symmetry doesn't fix is usually taken from those bands, and is only rough.", "The change that spin–orbit coupling makes to the gap is from HSE06 made self-consistent with it.", "Coordinates of k are in the reciprocal axes of the conventional cell.", "The remaining notes are on the crystal's structure and ground state.", "A real form can lie above another if it is made at high pressure or temperature. DFT can also misrank two forms, as r²SCAN puts rutile above anatase, and hcp Co above bcc."], "caution": "The crystal's structure or ground state is in some doubt; see the notes after the results.", "structure": {"cell": {"a": 6.069, "b": 6.089, "c": 12.305}, "sites": [["Ir", "8c", 0.0209, 0.174, 0.1418], ["P", "8c", 0.123, 0.5455, 0.1898], ["Te", "8c", 0.1197, 0.2112, 0.9271]], "relaxed_in": "r²SCAN", "starting_structure": "a calculated one from the Materials Project"}, "values": {"band_gap_eV": 1.53, "gap_type": "indirect", "valence_top_at": "near k = (0.46, 0, 0)", "conduction_bottom_at": "near k = (0.33, 0, 0)", "least_direct_gap_eV": 1.6, "least_direct_gap_at": "near k = (0.4, 0, 0)", "band_gap_with_spin_orbit_eV": 1.53, "least_direct_gap_with_spin_orbit_eV": 1.6}, "ground_state": {"method": "r²SCAN", "program": "dft", "energy_above_hull_meV_per_atom": 36, "band_gap_eV": 1.05, "band_gap_with_spin_orbit_eV": 1.06, "magnetic_order": "none"}, "notes_on_the_results": {"notes": ["At their nearest, the two edges' k-points lie 0.13 Å⁻¹ apart.", "The remaining notes are on the crystal's structure and ground state.", "Another structure of this formula, one built by analogy with a form of IrAsTe, in space group P2_13, lies 28 meV per atom below the crystal."]}, "run_times": {"this_property": ["HSE06 single point with band energies (24 atoms, 75 k-points, bands at 7 k-points): 73 s on 32 vCPUs (AMD EPYC).", "HSE06 single point with band energies (24 atoms, 8 k-points, bands at 3 k-points): 37 s on 16 vCPUs (AMD EPYC).", "HSE06+SOC single point with band energies (24 atoms, 8 k-points, bands at 3 k-points): 3.2 min on 32 vCPUs (AMD EPYC).", "Together these used 2.5 vCPU-hours."]}}